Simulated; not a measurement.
{"material": "amorphous Ga₀.₉Ti₀.₁O₁.₅₅ on InAlAs₂", "family": "amorphous insulators on silicon, germanium and other cubic channels", "design": {"channel": "InAlAs2", "host": "Ga", "guest": "Ti", "share": 0.1, "nitrogen": 0}, "what": "one cell of amorphous Ga₀.₉Ti₀.₁O₁.₅₅", "formula": "Ga42Ti5O73", "method": "Quenched from the melt with the learned potential PET-MAD, which also gave the vibrations, and relaxed with its cell in r²SCAN (our DFT code). The gap with vibrations is from one snapshot, so its difference from the gap at rest is noisy. A gap is at Γ. It passes over one filled level for every 20 anions, and up to as many empty ones that are spread over fewer than ten atoms. The optical permittivity is from r²SCAN in VASP.", "check_against_measurements": {"summary": "This method failed its check, against internal photoemission from one group on 12 channels and photoemission from seven groups on silicon. Between channels, a change in the insulator's conduction edge over the channel's valence edge was 0.68 eV off (root mean square), where 0.5 was allowed and predicting no change gives 0.70. A change of insulator was 0.69 eV off for electrons, against 0.64, and 0.87 for holes, against 0.92. Without silica, both were about twice as far off as predicting no change. Against internal photoemission, the conduction edges of insulators other than silica lay 0.5 eV too low on silicon, on average, and 0.5 eV too high on germanium. Barriers for holes were 0.7 eV too high on average, and Al₂O₃'s and HfO₂'s on silicon 0.9 to 2.3 eV too high. Nine of the alloy channels weren't compared, SiGe among them. The channel's gap, which the barrier for electrons subtracts, is unchecked, as are the density, the permittivity and the bonds.", "properties": {}}, "caveats": ["By our own rule, a cell is partly crystallised if its cations' strongest Bragg peak is over half a perfect crystal's. Glassy ones have 0.15 to 0.4 of it, and some lie between.", "The hybrid's gaps of these glasses can miss those of real films by about 2 eV either way. Silica's is 9.9 eV against a measured 8.9 (Afanas'ev and Stesmans, 2000)."], "quench_ps": 14.4, "partly_crystallised": false, "density_g_cm3": 4.662, "optical_permittivity_zz": 3.435, "gap_ev": {"r2scan": 2.992, "hse06": 4.122, "dielectric_dependent_pbe0": 5.27, "dielectric_dependent_pbe0_with_vibrations": 4.854}, "cations": {"Ga": {"anions_around": 4.571, "median_bond_angstrom": 1.892}, "Ti": {"anions_around": 5.4, "median_bond_angstrom": 1.947}}, "largest_force_left_ev_angstrom": 0.052, "structure_from_learned_potential": {"lattice_angstrom": [[11.565, 0.0, 0.0], [0.0, 11.565, 0.0], [0.0, 0.0, 11.565]], "sites_fractional": [["O", 0.7935, 0.7819, 0.1327], ["O", 0.6072, 0.8977, 0.7244], ["O", 0.7847, 0.8599, 0.5309], ["O", 0.7639, 0.1425, 0.5704], ["O", 0.307, 0.5287, 0.585], ["Ga", 0.2832, 0.6566, 0.8191], ["Ga", 0.6145, 0.3866, 0.9043], ["O", 0.1501, 0.231, 0.4221], ["O", 0.9354, 0.6391, 0.3816], ["O", 0.6747, 0.6615, 0.7014], ["O", 0.1622, 0.3411, 0.635], ["O", 0.8003, 0.0651, 0.8193], ["Ga", 0.9275, 0.9117, 0.5521], ["O", 0.8122, 0.1645, 0.3291], ["Ga", 0.1713, 0.4974, 0.6748], ["O", 0.0343, 0.4091, 0.0264], ["Ga", 0.74, 0.2158, 0.7165], ["O", 0.1981, 0.1187, 0.6251], ["O", 0.7845, 0.3705, 0.6691], ["Ga", 0.4855, 0.174, 0.8043], ["Ga", 0.877, 0.4249, 0.0697], ["Ti", 0.2493, 0.2407, 0.718], ["Ga", 0.531, 0.1613, 0.2888], ["Ga", 0.9328, 0.9411, 0.8403], ["Ga", 0.1841, 0.6857, 0.0947], ["O", 0.541, 0.7821, 0.5252], ["O", 0.9469, 0.3987, 0.3608], ["O", 0.9664, 0.2695, 0.5549], ["Ga", 0.2757, 0.2847, 0.3327], ["O", 0.6829, 0.4639, 0.3082], ["Ti", 0.6719, 0.9502, 0.8489], ["O", 0.2224, 0.9894, 0.3595], ["O", 0.2952, 0.4621, 0.0502], ["Ga", 0.5939, 0.0358, 0.0541], ["O", 0.1891, 0.3013, 0.2071], ["Ga", 0.0666, 0.3375, 0.8907], ["Ti", 0.1068, 0.8239, 0.6894], ["O", 0.5838, 0.1819, 0.6767], ["O", 0.3643, 0.1542, 0.2936], ["O", 0.0123, 0.7678, 0.5599], ["Ga", 0.8317, 0.1771, 0.9391], ["Ga", 0.0848, 0.9328, 0.0605], ["Ga", 0.9235, 0.6299, 0.5588], ["Ga", 0.1352, 0.0779, 0.4806], ["O", 0.9045, 0.637, 0.7273], ["Ga", 0.3476, 0.4028, 0.9111], ["O", 0.4865, 0.4364, 0.1991], ["O", 0.4737, 0.3002, 0.9068], ["O", 0.8727, 0.5413, 0.1778], ["O", 0.6074, 0.885, 0.9926], ["Ga", 0.032, 0.6352, 0.8429], ["O", 0.2168, 0.2887, 0.8735], ["Ga", 0.6849, 0.4982, 0.6256], ["Ga", 0.1601, 0.425, 0.1265], ["Ga", 0.554, 0.6138, 0.8245], ["O", 0.2648, 0.853, 0.7396], ["O", 0.4289, 0.6008, 0.3571], ["O", 0.4297, 0.7023, 0.7691], ["O", 0.7087, 0.4329, 0.0331], ["O", 0.9792, 0.0365, 0.4623], ["Ga", 0.4309, 0.5511, 0.0973], ["Ga", 0.5238, 0.4503, 0.3692], ["O", 0.9456, 0.2584, 0.8266], ["Ga", 0.9432, 0.3751, 0.6845], ["O", 0.3069, 0.7418, 0.5203], ["O", 0.4928, 0.0389, 0.1734], ["O", 0.5686, 0.0727, 0.8986], ["O", 0.0409, 0.8088, 0.8374], ["O", 0.3365, 0.6862, 0.1335], ["O", 0.0542, 0.785, 0.1114], ["Ga", 0.9088, 0.6852, 0.1032], ["O", 0.3887, 0.2976, 0.6781], ["O", 0.5715, 0.0464, 0.4117], ["O", 0.1617, 0.9244, 0.5566], ["Ga", 0.4385, 0.7231, 0.2561], ["Ga", 0.7969, 0.6846, 0.8336], ["O", 0.3742, 0.3798, 0.4141], ["O", 0.4079, 0.9492, 0.5807], ["Ga", 0.2926, 0.9995, 0.6775], ["O", 0.2266, 0.9729, 0.121], ["O", 0.5513, 0.6738, 0.1546], ["O", 0.0443, 0.4656, 0.7931], ["O", 0.4813, 0.5235, 0.9475], ["O", 0.1647, 0.4954, 0.4017], ["Ga", 0.83, 0.5163, 0.3504], ["Ga", 0.2174, 0.8418, 0.4333], ["O", 0.5677, 0.2672, 0.4065], ["Ga", 0.6586, 0.7497, 0.0637], ["Ga", 0.7837, 0.1749, 0.1816], ["Ga", 0.2922, 0.5974, 0.4413], ["Ga", 0.6131, 0.1634, 0.5173], ["O", 0.9108, 0.6242, 0.9527], ["O", 0.712, 0.2635, 0.8687], ["O", 0.9917, 0.9563, 0.6931], ["Ga", 0.6734, 0.7961, 0.6142], ["Ga", 0.6368, 0.3961, 0.1702], ["O", 0.5528, 0.4685, 0.5332], ["O", 0.9948, 0.0159, 0.9691], ["Ga", 0.8813, 0.1661, 0.4658], ["O", 0.1514, 0.6581, 0.7159], ["O", 0.1911, 0.7187, 0.3385], ["O", 0.6681, 0.6632, 0.9269], ["O", 0.8706, 0.2618, 0.0767], ["O", 0.1089, 0.5698, 0.1741], ["Ga", 0.4961, 0.916, 0.4501], ["Ti", 0.3285, 0.0059, 0.2354], ["O", 0.6289, 0.2345, 0.1772], ["O", 0.7515, 0.0737, 0.0612], ["O", 0.3448, 0.1043, 0.7858], ["Ga", 0.4076, 0.7903, 0.6335], ["O", 0.7846, 0.5585, 0.5122], ["O", 0.0164, 0.4922, 0.5773], ["Ga", 0.0763, 0.6071, 0.3259], ["Ga", 0.4098, 0.4093, 0.5724], ["Ti", 0.0592, 0.3697, 0.4598], ["O", 0.5999, 0.4701, 0.7679], ["O", 0.2901, 0.4977, 0.7988], ["O", 0.1783, 0.6587, 0.9389], ["O", 0.4105, 0.8698, 0.3157], ["O", 0.8026, 0.8457, 0.8519]]}, "structure_after_r2scan": {"lattice_angstrom": [[11.333, -0.355, -0.225], [-0.355, 11.829, -0.19], [-0.225, -0.19, 11.539]], "sites_fractional": [["O", 0.8023, 0.7813, 0.1301], ["O", 0.5944, 0.8678, 0.7261], ["O", 0.8222, 0.8096, 0.5549], ["O", 0.7718, 0.1374, 0.593], ["O", 0.3195, 0.5404, 0.5763], ["Ga", 0.2874, 0.6466, 0.8308], ["Ga", 0.6015, 0.3897, 0.9041], ["O", 0.1331, 0.2274, 0.3937], ["O", 0.9331, 0.6455, 0.3808], ["O", 0.6796, 0.6523, 0.6983], ["O", 0.1715, 0.3516, 0.597], ["O", 0.7795, 0.0523, 0.8449], ["Ga", 0.9504, 0.9145, 0.5718], ["O", 0.8282, 0.1459, 0.3353], ["Ga", 0.1779, 0.5056, 0.6536], ["O", 0.0203, 0.4049, 0.0031], ["Ga", 0.7543, 0.2288, 0.7328], ["O", 0.2551, 0.1452, 0.566], ["O", 0.7753, 0.3778, 0.6794], ["Ga", 0.4922, 0.1692, 0.8203], ["Ga", 0.8719, 0.4256, 0.0692], ["Ti", 0.2573, 0.2522, 0.6875], ["Ga", 0.5265, 0.1564, 0.3121], ["Ga", 0.917, 0.9645, 0.8553], ["Ga", 0.1745, 0.6686, 0.0955], ["O", 0.5493, 0.7811, 0.5165], ["O", 0.9584, 0.422, 0.3429], ["O", 0.9514, 0.301, 0.536], ["Ga", 0.2742, 0.2768, 0.3129], ["O", 0.678, 0.4725, 0.3101], ["Ti", 0.6578, 0.9345, 0.8582], ["O", 0.205, 0.9647, 0.3657], ["O", 0.286, 0.4535, 0.0362], ["Ga", 0.5759, 0.0237, 0.0618], ["O", 0.1901, 0.2891, 0.1815], ["Ga", 0.0368, 0.3322, 0.8592], ["Ti", 0.1403, 0.8394, 0.7281], ["O", 0.5877, 0.1731, 0.6938], ["O", 0.3529, 0.1422, 0.3046], ["O", 0.0463, 0.7873, 0.5534], ["Ga", 0.8026, 0.1783, 0.9597], ["Ga", 0.0963, 0.9054, 0.0301], ["Ga", 0.9302, 0.664, 0.5508], ["Ga", 0.1435, 0.0793, 0.4602], ["O", 0.9227, 0.6647, 0.7236], ["Ga", 0.3304, 0.394, 0.8966], ["O", 0.4799, 0.4444, 0.192], ["O", 0.4587, 0.2992, 0.9099], ["O", 0.8733, 0.5463, 0.1711], ["O", 0.6034, 0.8769, 0.0017], ["Ga", 0.0334, 0.6116, 0.835], ["O", 0.1907, 0.2905, 0.8377], ["Ga", 0.6774, 0.4948, 0.6288], ["Ga", 0.1512, 0.4115, 0.1112], ["Ga", 0.5506, 0.6089, 0.8229], ["O", 0.3016, 0.8786, 0.7487], ["O", 0.4268, 0.6137, 0.3527], ["O", 0.4306, 0.7004, 0.7783], ["O", 0.6985, 0.4327, 0.037], ["O", 0.9836, 0.0453, 0.4918], ["Ga", 0.4241, 0.5489, 0.0885], ["Ga", 0.5141, 0.4808, 0.3573], ["O", 0.907, 0.233, 0.8367], ["Ga", 0.917, 0.4317, 0.6232], ["O", 0.3156, 0.7629, 0.5332], ["O", 0.4831, 0.0381, 0.1825], ["O", 0.5453, 0.0488, 0.9039], ["O", 0.1144, 0.8429, 0.88], ["O", 0.3329, 0.6784, 0.125], ["O", 0.0586, 0.7701, 0.1109], ["Ga", 0.9097, 0.6839, 0.0987], ["O", 0.3964, 0.3253, 0.6761], ["O", 0.5845, 0.0341, 0.4126], ["O", 0.1741, 0.9472, 0.5868], ["Ga", 0.4382, 0.7261, 0.2465], ["Ga", 0.8027, 0.6895, 0.8299], ["O", 0.3827, 0.3752, 0.3955], ["O", 0.4387, 0.9635, 0.5845], ["Ga", 0.312, 0.0188, 0.655], ["O", 0.2342, 0.9521, 0.1182], ["O", 0.5518, 0.6732, 0.153], ["O", 0.0208, 0.4585, 0.7663], ["O", 0.4727, 0.5224, 0.94], ["O", 0.1807, 0.4806, 0.3909], ["Ga", 0.8314, 0.517, 0.3513], ["Ga", 0.1863, 0.8313, 0.4634], ["O", 0.5657, 0.2481, 0.4415], ["Ga", 0.6609, 0.7455, 0.0635], ["Ga", 0.7736, 0.1838, 0.2011], ["Ga", 0.2966, 0.6216, 0.4454], ["Ga", 0.61, 0.1419, 0.5394], ["O", 0.9112, 0.6265, 0.9417], ["O", 0.686, 0.2582, 0.8803], ["O", 0.9981, 0.9442, 0.7239], ["Ga", 0.6783, 0.7836, 0.6134], ["Ga", 0.6273, 0.3939, 0.172], ["O", 0.5524, 0.4859, 0.5213], ["O", 0.9884, 0.0047, 0.993], ["Ga", 0.8792, 0.1641, 0.481], ["O", 0.1613, 0.673, 0.7247], ["O", 0.1812, 0.7023, 0.3606], ["O", 0.6713, 0.6637, 0.9243], ["O", 0.8546, 0.2714, 0.0949], ["O", 0.1126, 0.5499, 0.1761], ["Ga", 0.4976, 0.9074, 0.4482], ["Ti", 0.3219, 0.9904, 0.2424], ["O", 0.6213, 0.2421, 0.205], ["O", 0.7307, 0.0838, 0.0767], ["O", 0.3379, 0.1261, 0.772], ["Ga", 0.4245, 0.8127, 0.6568], ["O", 0.811, 0.5337, 0.5313], ["O", 0.0398, 0.5252, 0.5582], ["Ga", 0.0679, 0.5776, 0.328], ["Ga", 0.4078, 0.4145, 0.5531], ["Ti", 0.0762, 0.3666, 0.4432], ["O", 0.5929, 0.4682, 0.768], ["O", 0.2776, 0.4954, 0.7894], ["O", 0.1701, 0.6337, 0.9391], ["O", 0.4084, 0.8645, 0.3102], ["O", 0.7984, 0.8455, 0.8514]]}, "run_times": ["r²SCAN and HSE06 on the channel's crystal in our DFT code (8 atoms): 322 s on 16 vCPUs (Intel Xeon).", "melt, quench and vibrations of the glass with PET-MAD, 6 runs (120 atoms): 1,070 to 3,274 s each on 4 vCPUs (AMD EPYC, Intel Xeon).", "r²SCAN relaxation of the glass in our DFT code, 6 runs (120 atoms): 166 to 704 s each on 16 vCPUs (AMD EPYC, Intel Xeon).", "levels of the glass in our DFT code, once with HSE06 and twice with dielectric-dependent PBE0, 6 runs (120 atoms): 421 to 1,448 s each on 16 vCPUs (AMD EPYC, Intel Xeon).", "melt and quench of the insulator on the channel with PET-MAD, 10 runs (263 atoms): 583 to 2,825 s each on 16 vCPUs (AMD EPYC, Intel Xeon).", "r²SCAN relaxation of the stack in our DFT code, 10 runs (263 atoms): 262 to 551 s each on 16 vCPUs (AMD EPYC, Intel Xeon)."]}